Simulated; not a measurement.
{"formula": "Ba2Ca2P2Se", "space_group": "I4/mmm", "property": "refractive index and optical absorption", "method": {"name": "r²SCAN+rVV10 by independent particles, moved to HSE06's gap, without excitons, local fields, phonons or spin–orbit coupling", "program": "dft", "known_error": "In our tests on 54 crystals with direct gaps over 1.2 eV, it missed the refractive index measured below the gap by 3% on average, while Abbe numbers were about a quarter too high, and absorption near the edge was often only half the measured."}, "notes": ["The onsets share the error of HSE06's gap. In our tests on 150 semiconductors to which it gave 1 to 4 eV, HSE06 missed the measured gap by 0.3 eV on average, and was up to about 1 eV too narrow in ionic ones.", "Coordinates of k are in the reciprocal axes of the conventional cell."], "caution": "The crystal's structure or ground state is in some doubt; see the notes after the results.", "structure": {"cell": {"a": 5.207, "c": 16.902}, "sites": [["Ba", "4e", 0, 0, 0.1854], ["Ca", "4c", 0, 0.5, 0], ["P", "4e", 0, 0, 0.3754], ["Se", "2a", 0, 0, 0]], "relaxed_in": "r²SCAN+rVV10", "starting_structure": "a guess, made by putting other elements into a structure that a learned potential had relaxed, and scaling its cell"}, "values": {"refractive_index_at_long_wavelengths": 2.8, "electronic_permittivity": 7.86, "refractive_index_at_589_nm": 3.4, "refractive_index_at_589_nm_by_polarisation": {"across c": 3.54, "along c": 3.11}, "birefringence_at_long_wavelengths": 0.166, "birefringence_at_589_nm": 0.43, "abbe_number": null, "onset_of_direct_absorption_at_1_per_μm_eV": 1.18, "onset_above_band_gap_eV": 0.17, "onset_of_direct_absorption_at_10_per_μm_eV": 2.12, "direct_absorption_at_589_nm_per_μm": 9.7, "efficiency_of_an_ideal_solar_cell_0.5_μm_thick_by_direct_absorption_percent": 26.6}, "ground_state": {"method": "r²SCAN+rVV10", "program": "dft", "energy_above_hull_meV_per_atom": 349, "magnetic_order": "none"}, "notes_on_the_results": {"notes": ["Every transition is moved up by 0.32 eV, which makes the least direct gap 1.16 eV, as in HSE06. The band gap in HSE06 is 1.01 eV, and without phonons nothing is absorbed between the two.", "The transition across r²SCAN+rVV10's least direct gap, at the zone-boundary point k = (0, 0, 1), is allowed: its Kane energy 2|p|²/m is 1.55 eV, as a mean over polarisations (2.3 across c and 0.00 along c). That is summed over the 2 transitions within about 0.03 eV of the lowest.", "Some polarisation reaches 1 per μm at 1.17 eV, and at 1.56 eV all of them do, a spread of 0.40 eV. By axis, it is first reached at 1.17 eV across c and 1.56 eV along c.", "Up to 8 eV, the mean ε₂, smoothed, has a peak of 9.9 at 3.4 eV.", "Light of 589 nm lies above the direct gap, so the index there is the real part of a complex one, which we haven't tested and which can change fast with the wavelength. The mean index doesn't rise from 656 nm to 486, where it is 3.24 and 3.23, so it has no Abbe number.", "Sunlight (AM1.5G) offers 47.8 mA/cm² above the band gap of 1.01 eV, of which a film 500 nm thick on a mirror, with no reflection at its front, absorbs 40.4 by direct transitions. With only the radiative loss of a perfect absorber with that gap, a film's efficiency would be 26.6%.", "The remaining notes are on the crystal's structure and ground state.", "At its size, the gap in r²SCAN+rVV10 is typically 20 to 40% too narrow, by our tests, and can be under half the real one."]}, "run_times": {"this_property": ["HSE06 single point with band energies (7 atoms, 75 k-points, bands at 5 k-points): 23 s on 16 vCPUs (AMD EPYC).", "r²SCAN+rVV10 single point with independent-particle optics, 2 runs (7 atoms, 147 k-points): 18 s (1 k-point for the optics, 33 empty bands) and 1.8 min (60 empty bands) on 4 vCPUs (AMD EPYC).", "Together these used 15 vCPU-minutes."]}}